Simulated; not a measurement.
{"property": "XPS core-level shifts at a defect", "host": "fluorite CaF₂", "formula": "CaF2", "space_group": "Fm-3m", "defect": "La on a site of Ca", "symbol": "La_Ca(+1)", "charge": 1, "series": ["Core-level shifts of the host's atoms around a guest on a site of Ca in fluorite CaF₂"], "method": "Every value is calculated by DFT, and not measured, in the plane-wave PAW program VASP 6.6.1. The cell has 120 sites, on a lattice from r²SCAN in our DFT code, with one mean-value k-point, a cutoff of 410 eV and the PAW files Ca_sv, F and La. The start is the lowest state of this charge in an earlier search of many sites, shapes and spins, in r²SCAN and HSE06. Its relaxation is in the meta-GGA r²SCAN, as a closed shell. That state's bonds, charges and core levels are used to choose at most three atoms, within 5.5 Å of the defect. On that structure, r²SCAN, the screened hybrid HSE06 and the GGA PBEsol give each one's binding energy as the difference of two total energies (ΔSCF), without and with a whole core hole. Its electron leaves the cell, the valence electrons relax, and the atoms and the other core electrons are held. The hole has no spin, and there is no spin–orbit coupling. Such an energy holds a constant of the PAW file, so only its shift is given, from a reference in the same supercell. Our own code aligns each cell with the perfect one by its far atoms' core levels, and takes out the potential of a charged defect's images, as Kumagai and Oba's point charges (Phys. Rev. B 89, 195205) in the crystal's calculated static permittivity. Bader charges are from critic2, with the smooth valence density summed in the whole density's basins, so they can differ from all-electron ones. The warm-ups start from neutral atoms' density, which in a charged cell draws a harmless warning from VASP's mixer (BRMIX).", "definitions": "A positive shift is to a higher binding energy. It's that between two peaks of one sample, with one Fermi level, in the limit of few defects. A defect that moves the Fermi level also moves all the peaks together, which isn't counted. A charged defect's own potential is counted, with no screening by free carriers or by a nearby defect of the other sign. The initial-state part is from the Kohn–Sham core level in the ground state, and the screening part is the rest, which is negative where the electrons screen the hole better than at the reference. The final state is the one that an SCF with a closed shell reached, and there are no satellites, widths or intensities. Few atoms lie beside a dilute defect, so a shift doesn't show that its peak could be seen. A small v is a vacancy.", "lab_check": "This method missed its lab check, whose mark was a mean miss of 25%. On 36 shifts of a host's atom with one or two known bonds changed, r²SCAN's mean miss was 0.63 eV, or 56% of the measured shifts' mean size (59% in HSE06 and 52% in PBEsol). Of the 34 that were measured at 0.3 eV or more, it gave 33 the right sign and 1 almost no shift, but it gave the smaller shift of Si–H in silicon the wrong sign. All are lines of O, C, Si, Ge or As, so no metal's line was checked, and none was measured at a lone defect in a bulk crystal. They are of the same bond at a surface, at an interface or in a film, where its strain, screening and charge differ. Our shift was too large in 13 of the 14 where our defect was charged (mostly O–H), and too small in 15 of the 22 where it was neutral. On 6 shifts between two forms of a guest, mostly in heavily doped or implanted samples, r²SCAN's mean miss was 2.55 eV (89%), with every sign right. Most of that miss is from two shifts in SiO₂ between forms of opposite charge, which it made about 2.5 times too large.", "known_error": "In our tests in r²SCAN, a cell about twice as large moved 35 shifts at 16 charged defects by a mean 0.02 eV (1.5% of their mean size) and at most 0.08, and 12 shifts at 6 neutral ones by a mean 0.04 eV (6%) and at most 0.15, at a deep defect in silicon. A cutoff of 600 eV with harder PAW files for the light elements moved 20 shifts by a mean 0.01 eV (0.7%). Like atoms' core levels in the perfect cells differ by up to 0.04 eV, and mostly by under 0.01, so a shift of under 0.1 eV means little. Searching 61 defects again, with three times the random moves, found a lower state at 7 of their 183 stable charges (4%).", "notes": ["La's own line isn't given, as charge that falls into its 4f shell splits that line."], "lines": [{"line": "F 1s", "atom": "F8", "which": "the F whose bonds the defect changes most, or one of several such, which is on or near a site of its own, 2.4 Å from the nearest part of the defect", "neighbours_in_r²SCAN": "1 La at 2.39 Å and 3 Ca at 2.40 Å", "Bader_charge_in_r²SCAN_e": -0.83, "against": "the line of F in the perfect crystal", "shift_eV": {"r²SCAN": 0.99, "HSE06": 1.01, "PBEsol": 0.95}, "agreement_between_methods": "The three methods agree on the sign. They span 0.06 eV, or 6% of their mean size.", "parts_in_r²SCAN_eV": {"initial_state": 1.14, "screening": -0.15}, "alignment_and_images_included_in_r²SCAN_eV": 0.63, "reference_sites_in_r²SCAN": [{"neighbours": "4 Ca at 2.35 Å", "Bader_charge_e": -0.85}]}, {"line": "Ca 2p", "atom": "Ca16", "which": "of the Ca at and around the defect, the one with the largest initial-state shift, which is on or near a site of its own, 3.9 Å from the nearest part of the defect", "neighbours_in_r²SCAN": "8 F at 2.31 to 2.40 Å", "Bader_charge_in_r²SCAN_e": 1.69, "against": "the line of Ca in the perfect crystal", "shift_eV": {"r²SCAN": 0.53, "HSE06": 0.53, "PBEsol": 0.52}, "agreement_between_methods": "The three methods agree on the sign. They span 0.01 eV, or 2% of their mean size.", "parts_in_r²SCAN_eV": {"initial_state": 0.53, "screening": 0.0}, "alignment_and_images_included_in_r²SCAN_eV": 0.6, "reference_sites_in_r²SCAN": [{"neighbours": "8 F at 2.35 Å", "Bader_charge_e": 1.69}]}], "structure_in_r²SCAN": {"shape": "One La lies on an 8-fold site of Ca, with 8 F at 2.38 to 2.39 Å.", "largest_force_eV_per_Å": 0.01, "nearest_and_most_shifted_atoms": {"columns": "atom, x, y and z (Å from the defect's middle), Bader charge (e), and initial-state shift (eV; Ca 2p and F 1s) from its own site in the perfect crystal, or for one of the defect's own atoms from its reference", "rows": ["La1 0.000 0.000 0.000 +2.35 –", "F2 -1.378 1.376 1.376 -0.83 +1.13", "F3 1.379 -1.376 -1.376 -0.83 +1.13", "F4 -1.377 -1.378 1.376 -0.83 +1.14", "F5 -1.377 1.376 -1.379 -0.83 +1.14", "F6 1.378 1.379 -1.375 -0.83 +1.14", "F7 1.378 -1.376 1.379 -0.83 +1.14", "F8 -1.374 -1.379 -1.379 -0.83 +1.14", "F9 1.375 1.380 1.379 -0.83 +1.14", "Ca10 -2.770 2.768 -0.002 +1.69 +0.53", "Ca11 -2.770 -0.002 2.768 +1.69 +0.53", "Ca12 0.001 2.769 -2.769 +1.69 +0.52", "Ca13 0.001 -2.769 2.769 +1.69 +0.52", "Ca14 2.772 0.002 -2.768 +1.69 +0.53", "Ca15 2.772 -2.768 0.002 +1.69 +0.53", "Ca16 -2.767 -0.003 -2.773 +1.69 +0.53"]}, "primitive_cell_Å": ["2.7193 -2.7193 0.0000", "-2.7193 0.0000 -2.7193", "2.7193 2.7193 0.0000"], "supercell_matrix": [[-4, -3, -1], [-2, 2, 1], [-2, -3, -4]], "nearest_image_Å": 12.8}, "run_times": ["r²SCAN relaxation in VASP, with core levels and a triplet's single point (120 atoms): 628 s on 16 vCPUs (AMD EPYC).", "r²SCAN relaxation of the perfect cell in VASP, with core levels (120 atoms): 213 s on 16 vCPUs (AMD EPYC).", "r²SCAN single point in VASP, and its Bader charges in critic2, 2 runs (120 atoms): 225 to 252 s each on 16 vCPUs (AMD EPYC, Intel Xeon).", "r²SCAN single points without a core hole and with each, in VASP, from a semilocal warm-up, 3 runs (120 atoms): 444 to 773 s each on 16 vCPUs (AMD EPYC, Intel Xeon).", "HSE06 single point without a core hole, in VASP, from a semilocal warm-up, 2 runs (120 atoms): 981 to 1,127 s each on 16 vCPUs (AMD EPYC).", "HSE06 single point with a core hole, in VASP, from a semilocal warm-up, 4 runs (120 atoms): 547 to 1,337 s each on 16 vCPUs (AMD EPYC, Intel Xeon).", "PBEsol single points without a core hole and with each, in VASP, from a semilocal warm-up, 3 runs (120 atoms): 162 to 373 s each on 16 vCPUs (AMD EPYC, Intel Xeon).", "PBEsol single point without a core hole, in VASP, from a semilocal warm-up (120 atoms): 163 s on 16 vCPUs (AMD EPYC)."]}